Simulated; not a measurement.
{"formula": "MnAgZn4", "space_group": "P4/mmm", "property": "optical response and colour of a metal", "method": {"name": "r²SCAN", "program": "dft", "known_error": "In our tests on 21 metals, its reflectance near 633 nm missed the measured one by 4 percentage points in the median, but by 19 to 28 in copper, TiN and AuAl₂, and in an earlier test by 38 in VN."}, "notes": ["The spectrum is that of independent particles, without local fields or spin–orbit coupling. The free electrons' damping isn't calculated, but taken as 0.1 eV. The transitions between bands are smeared by 0.1 eV, and their lifetimes, which would smooth peaks and dips, are left out.", "A reflectance is a flat surface's at normal incidence, and the colour is that of its mirror reflection in daylight. They and ε are means over polarisations. The film is free-standing and has that mean ε, and the sunlight is AM1.5G. The sphere is far smaller than the wavelength, and a value for a range is a mean over photon energy. The dip is the lowest clear local minimum from 390 to 750 nm, and its place is only rough.", "These are the figures of the magnetic order that is given, and can change much with that order. The plasma energy and colour can be far off if the moments are false.", "The lowest plasmon is taken as the first energy at which ε₁ rises through zero with an ε₂ under 2, or under 5 if that zero is sharp. The strongest peak of energy loss can lie far higher. Over 8 eV ε₁ often grazes zero, so the plasmon can be many eV wide, and another zero could have counted. Its energy hasn't been tested against measurement.", "The remaining notes are on the crystal's structure and ground state.", "r²SCAN can give a metal moments that are too large, or that the real one lacks, and can choose the wrong order."], "caution": "The crystal's structure or ground state is in some doubt; see the notes after the results.", "structure": {"cell": {"a": 2.838, "c": 10.904}, "sites": [["Mn", "1a", 0, 0, 0], ["Ag", "1d", 0.5, 0.5, 0.5], ["Zn", "2g", 0, 0, 0.3231], ["Zn", "2h", 0.5, 0.5, 0.165]], "relaxed_in": "r²SCAN", "starting_structure": "a calculated one from the Alexandria database"}, "values": {"unscreened_plasma_energy_of_free_electrons_eV": 6.53, "least_unscreened_plasma_energy_over_polarisations_eV": 6.2, "polarisation_of_plasmon_and_onset": "none, as they are those of the mean ε", "lowest_plasmon_eV": 12.07, "interband_onset_eV": null, "reflectance_percent": {"450 nm": 67, "550 nm": 60, "633 nm": 64, "650 nm": 64}, "permittivity_at_633_nm": {"ε1": -9.3, "ε2": 21}, "dip_in_reflectance": {"wavelength_nm": 560, "reflectance_percent": 60}, "interband_ε2": {"0.5 eV": 70, "0.75 eV": 53, "1 eV": 34, "1.25 eV": 25, "1.5 eV": 23, "2 eV": 20, "3 eV": 13, "5 eV": 4.2}, "plasmonic_quality_−ε1/ε2_at_633_nm": 0.44, "colour_CIELAB": {"L*": 83, "a*": 1, "b*": -4, "C*": 4}, "sunlight_absorbed_by_an_opaque_piece_percent": 28, "daylight_through_a_10_nm_film_percent": 19, "width_of_hyperbolic_range_eV": 0.0, "absorption_of_a_small_sphere_in_water_um2_per_um3": {"400 to 700 nm": 13, "700 to 1350 nm": 3.9}, "mean_interband_ε2_from_800_to_2500_nm": 38}, "ground_state": {"method": "r²SCAN", "program": "dft", "energy_above_hull_meV_per_atom": 36, "magnetic_order": "antiferromagnetic", "kind_of_order_is_decided_in_this_method": false}, "notes_on_the_results": {"notes": ["The free electrons' plasma energy is 6.53 eV (6.7 across c and 6.2 along c). With the transitions between bands, the lowest plasmon lies at 12.07 eV, where the mean ε₁ rises through zero and ε₂, with the free electrons' part, is 1.2.", "The mean ε₂ of the transitions between bands is already over 1 at 0.3 eV, the lowest energy that is looked at, so no onset is given. A clear window, in which it stays under 1 just above the plasmon, is looked for only where the plasmon lies under 5 eV.", "At 633 nm, depending on the polarisation, it reflects 61% across c and 69% along c, a contrast of 7 points by the unrounded values.", "The absorption of a small sphere of it in water has no strong, clear peak between 0.5 and 5 eV, but rises to 113 μm² per μm³ by 5 eV. The sphere's plasmon needs ε₁ near −3.5 and a small ε₂.", "The remaining notes are on the crystal's structure and ground state.", "The magnetic order is undecided, since the lowest states are too close to rank with confidence."]}, "run_times": {"this_property": ["r²SCAN single point with independent-particle optics (12 atoms, 576 k-points, 288-point k-mesh for the optics, 149 bands, k·p interpolation between the k-points, spin-polarised): 92 s on 16 vCPUs (AMD EPYC)."]}}